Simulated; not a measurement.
{"material": "amorphous SiO₂/largely crystalline HfO₂ with an oxide layer of 50% Ga and 50% Nb", "family": "dipole layers between amorphous silica and largely crystalline hafnia", "design": {"dopant": "Ga", "codopant": "Nb", "share": 50}, "added_cations_1e14_per_cm2": {"Ga": 3.63, "Nb": 3.63}, "method": "Learned potentials made this structure. NEP89 quenched the two films, and PET-MAD relaxed them, and then, with every mass set to 25 u, melted the middle of the stack at 5000 K, held it at 3200 K for 4.5 ps, cooled it to 1400 K in 9 ps and then to 100 K, and relaxed it. r²SCAN at 500 eV (PAW, Γ point, dipole correction) then relaxed it for up to 12 steps, towards 0.12 eV/Å. Atoms tagged 0 stayed where the potentials put them, and those tagged 2 moved as one body. The undoped stacks' and crystalline oxides' values were calculated beforehand in the DFT code, with the same PAW files. A threshold shift is the vacuum step of a blank, which is the same stack with a layer of HfO₂, less this stack's.", "check_against_measurements": "This method missed its check: for six elements, differences between mean shifts were 0.32 V off, where 0.25 was allowed and predicting no change gives 0.44. That supports a large change's direction, and not its size. The other quantities are unchecked. No measured shift was compared for Ga. No measured shift was compared for Nb.", "limits": "There is no silicon channel, gate metal or fixed charge, and the layer was put at the interface by hand. The potentials have no explicit long-range electrostatics. PET-MAD's energies favour large dipoles more than r²SCAN's do, so it probably exaggerates differences between layers. The slab's free faces can set its gap. The melt's height is fixed by an assumed volume for each oxide, which the added thickness mostly repeats.", "note": "This is one small glass. Its step scatters from glass to glass by 0.6 to 1.2 V, depending on the layer, so only the mean of many is a prediction. A state's shares are as the DFT code divides it among the atoms, and another division would give other shares.", "zero_of_the_shifts": "The blank only adds HfO₂ to HfO₂, which should shift nothing, yet its vacuum step lies 0.26 ± 0.05 V from that of the stack with no layer, for an unknown cause. So the zero of these shifts is unsure by about that much, and those from the blank were mostly more negative than the measured ones. This layer's mean shift is negative from the blank and positive from the stack with no layer, so the calculation doesn't show which way it moves a threshold.", "threshold_shift_of_all_cells_V": {"mean": -0.053, "standard_error": 0.07, "cells": 127, "mean_from_the_stack_with_no_layer": 0.209}, "r2SCAN": {"vacuum_step_hafnia_less_silica_eV": -0.803, "slab_gap_eV": 3.294, "highest_filled_state_shares": {"Si": 0.01, "O": 0.94, "Hf": 0.01, "Ga": 0.03, "Nb": 0.01}, "lowest_empty_state_shares": {"Si": 0.01, "O": 0.33, "Hf": 0.01, "Ga": 0.01, "Nb": 0.63}, "threshold_shift_V": -0.437, "largest_force_left_eV_per_angstrom": 0.095, "dopants": {"Ga": {"effective_coordination_number": 4.07, "oxygen_bond_angstrom": 1.855, "share_of_its_oxygens_on_Si": 0.27, "share_of_its_oxygens_on_Hf": 0.6}, "Nb": {"effective_coordination_number": 4.5, "oxygen_bond_angstrom": 1.902, "share_of_its_oxygens_on_Si": 0.39, "share_of_its_oxygens_on_Hf": 0.44}}, "Si_O_Si_bridges": 41, "oxygens_on_one_Si": 14, "O_O_bonds": 0}, "structure_from_the_learned_potentials": {"cell_angstrom": [10.5, 10.5, 29.0], "elements": "Si Si O O O O Si Si O Si Si Si O O Si O O O O O Si Si Si O Si Si O O Si Si O Si O O O O O Si Si O O O O O O O O O O O Si O Si O O O Si O O O Si O O O O O O O O Si Si O O O O O Hf Hf Hf O O O Hf O O O O O Hf O Hf O Hf O O O O Hf O O Hf O Hf Hf Hf O O Hf Hf O Hf O O O O O Hf O O O O O Hf Hf Hf O Hf O Hf O O O O O O Hf O O O O O Hf O Hf O O O Ga O O O Ga Nb O O O O Nb O Nb Ga O O Ga O Nb O O", "tags": "111011101000100000101010100111110001000011100110010010100101111001100101112111111212122221212121122212221112112222121112212121122211112222221121111111111111111111111111", "positions_angstrom": [[2.635, 6.236, 13.715], [7.996, 1.124, 9.086], [1.961, 5.708, 9.471], [2.651, 1.291, 7.142], [7.095, 9.187, 12.625], [1.972, 9.991, 13.505], [6.02, 9.624, 13.757], [8.625, 1.405, 6.033], [8.461, 7.504, 18.208], [2.862, 2.906, 7.073], [1.826, 6.92, 8.426], [10.411, 3.842, 5.983], [4.6, 9.682, 12.976], [6.499, 3.457, 7.306], [7.624, 4.631, 7.35], [4.256, 3.054, 6.152], [7.015, 5.874, 6.527], [8.949, 10.359, 5.61], [9.12, 0.783, 10.208], [7.37, 8.236, 5.485], [3.205, 10.361, 12.572], [3.783, 0.12, 7.18], [3.187, 4.688, 9.713], [3.461, 9.398, 6.149], [7.307, 7.862, 11.713], [7.291, 8.768, 8.691], [8.755, 1.414, 7.676], [0.897, 5.943, 16.702], [9.781, 1.921, 11.141], [7.812, 3.844, 10.171], [9.337, 3.409, 10.589], [4.54, 6.729, 11.171], [2.096, 7.242, 5.28], [6.136, 8.044, 7.801], [7.091, 1.838, 5.547], [3.409, 6.509, 12.308], [9.135, 4.276, 6.896], [0.604, 6.722, 5.767], [6.324, 7.329, 6.337], [3.176, 3.6, 8.532], [7.254, 2.7, 13.742], [3.264, 0.838, 18.219], [7.172, 2.423, 9.638], [7.843, 4.937, 8.914], [9.776, 2.42, 5.401], [7.558, 8.113, 10.137], [1.736, 8.318, 9.271], [1.421, 3.504, 6.566], [3.222, 7.095, 7.603], [6.061, 4.943, 14.088], [3.409, 7.758, 6.124], [8.639, 8.682, 7.732], [7.188, 4.241, 13.199], [4.869, 7.239, 5.616], [4.197, 8.053, 10.325], [10.0, 7.893, 5.502], [8.78, 8.806, 6.083], [3.418, 1.482, 12.689], [7.026, 10.352, 8.939], [7.053, 4.303, 11.547], [6.534, 1.975, 15.039], [5.993, 6.923, 11.835], [0.911, 1.845, 10.891], [5.224, 0.85, 6.956], [3.758, 9.966, 8.641], [5.066, 2.586, 15.334], [4.538, 5.512, 10.066], [0.204, 5.249, 5.146], [0.657, 6.54, 7.384], [3.082, 9.096, 9.805], [5.748, 2.313, 6.434], [2.76, 10.064, 11.045], [1.134, 3.816, 18.21], [9.027, 4.396, 17.964], [7.902, 2.458, 23.848], [10.317, 8.229, 14.488], [7.619, 5.746, 18.617], [4.817, 4.243, 19.583], [4.687, 7.777, 19.718], [6.118, 0.663, 18.237], [8.893, 2.554, 19.828], [2.652, 5.962, 23.842], [9.948, 7.677, 19.824], [10.343, 2.461, 23.791], [3.237, 7.605, 17.977], [7.904, 5.956, 23.843], [2.645, 9.462, 23.846], [10.297, 7.713, 21.834], [9.048, 7.71, 23.421], [0.486, 7.978, 18.184], [6.461, 9.458, 22.321], [0.907, 2.412, 20.272], [9.049, 0.707, 23.423], [0.967, 5.932, 19.998], [7.574, 4.204, 22.031], [6.217, 6.074, 20.049], [0.836, 0.791, 18.282], [3.795, 0.709, 23.421], [5.048, 0.708, 21.836], [7.577, 0.705, 22.035], [4.646, 4.485, 15.586], [5.048, 7.707, 21.834], [3.796, 7.71, 23.418], [3.798, 4.21, 23.422], [10.012, 0.696, 19.752], [6.18, 9.383, 20.178], [8.918, 5.815, 20.112], [1.212, 5.962, 22.315], [7.471, 9.543, 18.451], [6.141, 2.452, 20.118], [6.462, 5.956, 22.32], [7.576, 7.709, 22.033], [5.048, 4.208, 21.838], [10.299, 0.709, 21.835], [0.933, 9.457, 20.161], [10.344, 5.962, 23.788], [2.241, 5.819, 18.271], [8.861, 9.39, 19.959], [8.623, 0.677, 18.27], [2.326, 7.713, 22.027], [2.327, 0.712, 22.029], [3.609, 9.448, 19.783], [6.461, 2.455, 22.321], [7.404, 2.316, 18.331], [1.209, 9.462, 22.316], [5.842, 8.504, 14.926], [4.72, 0.771, 19.681], [10.34, 9.462, 23.79], [1.212, 2.461, 22.318], [2.65, 2.462, 23.847], [9.038, 6.43, 15.558], [5.782, 8.289, 17.927], [8.521, 9.244, 16.533], [6.337, 4.183, 18.171], [5.086, 9.458, 23.788], [9.049, 4.206, 23.418], [5.092, 2.458, 23.795], [5.094, 5.962, 23.794], [7.897, 9.458, 23.854], [2.326, 4.211, 22.031], [3.689, 5.938, 19.878], [10.185, 4.107, 19.755], [10.298, 4.207, 21.832], [2.072, 9.62, 18.245], [7.419, 2.24, 16.337], [0.915, 9.359, 16.378], [9.493, 1.718, 12.695], [9.73, 3.024, 13.928], [2.944, 7.448, 14.77], [10.112, 3.012, 15.648], [1.016, 6.127, 13.384], [10.465, 4.378, 16.681], [2.073, 2.643, 12.095], [5.162, 6.265, 16.322], [3.458, 9.504, 16.274], [3.684, 4.51, 17.646], [8.797, 4.671, 13.488], [9.879, 8.08, 16.479], [8.62, 7.128, 12.348], [9.723, 6.6, 13.801], [2.066, 9.088, 15.023], [6.429, 0.441, 14.544], [1.031, 3.388, 13.317], [2.091, 2.23, 18.739], [3.622, 2.651, 19.81], [4.706, 8.049, 16.357], [2.913, 3.941, 11.118], [3.149, 4.87, 14.4]]}, "structure_after_r2SCAN": {"cell_angstrom": [10.5, 10.5, 29.0], "elements": "Si Si O O O O Si Si O Si Si Si O O Si O O O O O Si Si Si O Si Si O O Si Si O Si O O O O O Si Si O O O O O O O O O O O Si O Si O O O Si O O O Si O O O O O O O O Si Si O O O O O Hf Hf Hf O O O Hf O O O O O Hf O Hf O Hf O O O O Hf O O Hf O Hf Hf Hf O O Hf Hf O Hf O O O O O Hf O O O O O Hf Hf Hf O Hf O Hf O O O O O O Hf O O O O O Hf O Hf O O O Ga O O O Ga Nb O O O O Nb O Nb Ga O O Ga O Nb O O", "tags": "111011101000100000101010100111110001000011100110010010100101111001100101112111111212122221212121122212221112112222121112212121122211112222221121111111111111111111111111", "positions_angstrom": [[2.651, 6.069, 13.581], [8.019, 1.103, 9.081], [1.957, 5.705, 9.467], [2.651, 1.291, 7.142], [7.156, 9.055, 12.585], [2.008, 9.909, 13.455], [6.034, 9.446, 13.687], [8.625, 1.405, 6.033], [8.398, 7.289, 18.033], [2.862, 2.906, 7.073], [1.826, 6.92, 8.426], [10.411, 3.842, 5.983], [4.631, 9.574, 12.888], [6.499, 3.457, 7.306], [7.624, 4.631, 7.35], [4.256, 3.054, 6.152], [7.015, 5.874, 6.527], [8.949, 10.359, 5.61], [9.202, 0.747, 10.122], [7.37, 8.236, 5.485], [3.248, 10.308, 12.545], [3.783, 0.12, 7.18], [3.182, 4.685, 9.709], [3.461, 9.398, 6.149], [7.354, 7.748, 11.658], [7.291, 8.768, 8.691], [8.755, 1.414, 7.676], [0.937, 5.677, 16.444], [9.847, 1.874, 11.075], [7.851, 3.816, 10.149], [9.381, 3.37, 10.549], [4.574, 6.693, 11.093], [2.096, 7.242, 5.28], [6.136, 8.044, 7.801], [7.091, 1.838, 5.547], [3.449, 6.463, 12.224], [9.135, 4.276, 6.896], [0.604, 6.722, 5.767], [6.324, 7.329, 6.337], [3.176, 3.6, 8.532], [7.183, 2.49, 13.575], [3.169, 0.608, 18.065], [7.202, 2.399, 9.627], [7.843, 4.937, 8.914], [9.776, 2.42, 5.401], [7.595, 8.076, 10.101], [1.737, 8.315, 9.266], [1.421, 3.504, 6.566], [3.222, 7.095, 7.603], [6.084, 4.756, 14.062], [3.409, 7.758, 6.124], [8.639, 8.682, 7.732], [7.196, 4.067, 13.151], [4.869, 7.239, 5.616], [4.225, 8.031, 10.272], [10.0, 7.893, 5.502], [8.78, 8.806, 6.083], [3.472, 1.422, 12.69], [7.026, 10.352, 8.939], [7.082, 4.254, 11.514], [6.503, 1.793, 14.907], [6.025, 6.837, 11.762], [0.984, 1.837, 10.878], [5.224, 0.85, 6.956], [3.758, 9.966, 8.641], [5.023, 2.37, 15.202], [4.558, 5.489, 9.98], [0.204, 5.249, 5.146], [0.657, 6.54, 7.384], [3.096, 9.076, 9.792], [5.748, 2.313, 6.434], [2.782, 10.044, 11.023], [1.091, 3.6, 18.064], [9.015, 4.267, 17.767], [7.82, 2.217, 23.663], [10.356, 8.019, 14.33], [7.544, 5.531, 18.423], [4.745, 4.012, 19.409], [4.627, 7.531, 19.537], [6.024, 0.422, 18.046], [8.813, 2.347, 19.611], [2.57, 5.722, 23.657], [9.861, 7.427, 19.644], [10.262, 2.22, 23.606], [3.185, 7.374, 17.797], [7.822, 5.716, 23.658], [2.564, 9.221, 23.66], [10.216, 7.473, 21.649], [8.967, 7.469, 23.236], [0.438, 7.677, 18.008], [6.38, 9.217, 22.136], [0.818, 2.178, 20.092], [8.968, 0.466, 23.238], [0.882, 5.702, 19.811], [7.493, 3.964, 21.846], [6.137, 5.844, 19.866], [0.742, 0.551, 18.113], [3.714, 0.468, 23.236], [4.966, 0.467, 21.651], [7.495, 0.465, 21.85], [4.6, 4.264, 15.476], [4.967, 7.466, 21.649], [3.714, 7.47, 23.233], [3.716, 3.969, 23.238], [9.92, 0.47, 19.571], [6.11, 9.15, 20.001], [8.815, 5.579, 19.942], [1.13, 5.722, 22.13], [7.398, 9.3, 18.294], [6.053, 2.207, 19.938], [6.38, 5.716, 22.135], [7.494, 7.468, 21.848], [4.966, 3.968, 21.653], [10.218, 0.468, 21.65], [0.858, 9.213, 19.969], [10.263, 5.721, 23.603], [2.175, 5.606, 18.095], [8.796, 9.15, 19.784], [8.524, 0.438, 18.105], [2.244, 7.473, 21.842], [2.245, 0.472, 21.844], [3.548, 9.206, 19.604], [6.379, 2.214, 22.136], [7.312, 2.066, 18.166], [1.128, 9.222, 22.131], [5.834, 8.27, 14.791], [4.643, 0.537, 19.501], [10.258, 9.222, 23.605], [1.131, 2.221, 22.133], [2.569, 2.221, 23.662], [9.034, 6.264, 15.412], [5.735, 8.038, 17.767], [8.491, 9.043, 16.359], [6.279, 3.948, 18.007], [5.005, 9.217, 23.603], [8.967, 3.966, 23.233], [5.011, 2.217, 23.61], [5.013, 5.721, 23.609], [7.816, 9.218, 23.668], [2.245, 3.97, 21.846], [3.606, 5.695, 19.7], [10.106, 3.893, 19.576], [10.217, 3.967, 21.648], [1.994, 9.387, 18.12], [7.408, 2.104, 16.181], [0.892, 9.141, 16.254], [9.49, 1.575, 12.595], [9.727, 2.791, 13.891], [2.918, 7.248, 14.685], [10.138, 2.695, 15.594], [1.053, 5.944, 13.195], [10.464, 4.14, 16.529], [2.143, 2.613, 12.104], [5.13, 6.034, 16.204], [3.466, 9.309, 16.124], [3.621, 4.282, 17.462], [8.81, 4.453, 13.471], [9.834, 7.881, 16.322], [8.647, 6.944, 12.237], [9.764, 6.389, 13.664], [2.057, 8.915, 14.908], [6.446, 0.236, 14.507], [1.01, 3.243, 13.302], [2.003, 1.994, 18.573], [3.542, 2.428, 19.634], [4.649, 7.817, 16.191], [2.928, 3.954, 11.12], [3.177, 4.668, 14.185]]}, "run_times": ["melt and quench of 2 cells with the learned potential PET-MAD, 64 runs (168 atoms): 3,096 to 5,842 s each on 4 vCPUs (AMD EPYC, Intel Xeon).", "r²SCAN relaxation, 127 runs (168 atoms): 116 to 860 s each on 16 vCPUs (AMD EPYC, Intel Xeon).", "HSE06 single point, 4 runs (168 atoms): 423 to 811 s each on 16 vCPUs (AMD EPYC, Intel Xeon)."]}